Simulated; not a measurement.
{"formula": "BaZnAs2O7", "space_group": "P2_1/c", "property": "effective masses", "method": {"name": "r²SCAN without spin–orbit coupling or phonons, as the bare bands' conductivity masses, averaged over each edge's carriers at 300 K", "program": "The DFT code and BoltzTraP2 26.3.1", "known_error": "We have no test on bands as narrow as its holes', whose masses depend strongly on the functional, and whose real carriers often hop as small polarons, while in our tests the electrons' masses of 12 semiconductors were 8% off HSE06's."}, "notes": ["A carrier's mass is the harmonic mean over directions.", "The distance to the next band is the least at one k-point, among the states within 0.1 eV of the edge.", "A density-of-states mass gives the effective density of states at 300 K, and can lie under the conductivity mass where a band isn't parabolic.", "The remaining notes are on the crystal's structure and ground state.", "The gap in r²SCAN is typically 20 to 30% too narrow, by our tests."], "structure": {"cell": {"a": 5.644, "b": 8.556, "c": 14.504, "beta": 112.8}, "sites": [["Ba", "4e", 0.0019, 0.1529, 0.2855], ["Zn", "4e", 0.282, 0.1488, 0.6129], ["As", "4e", 0.3418, 0.6857, 0.0133], ["As", "4e", 0.4066, 0.5333, 0.6574], ["O", "4e", 0.0913, 0.6637, 0.9038], ["O", "4e", 0.1595, 0.5607, 0.6902], ["O", "4e", 0.307, 0.5913, 0.1093], ["O", "4e", 0.3239, 0.1211, 0.7639], ["O", "4e", 0.3276, 0.6133, 0.5375], ["O", "4e", 0.3642, 0.1515, 0.4854], ["O", "4e", 0.4821, 0.1536, 0.1486]], "relaxed_in": "r²SCAN", "starting_structure": "a measured one from the Crystallography Open Database"}, "values": {"electron_mass_mₑ": 0.46, "electron_masses_by_direction_mₑ": {"at 23° from a": 0.49, "across that direction": 0.44}, "electron_density_of_states_mass_mₑ": 0.45, "effective_density_of_conduction_states_at_300_K_per_cm3": 7.6e+18, "conduction_bottom_at": "Γ", "distance_to_the_next_conduction_band_eV": 0.77, "hole_mass_mₑ": 12, "hole_masses_by_direction_mₑ": {"at 3° from c": 7.6, "along b": 15, "at 3° from the normal to the bc plane": 24}, "hole_density_of_states_mass_mₑ": 11, "effective_density_of_valence_states_at_300_K_per_cm3": 9.1e+20, "valence_top_at": "Γ", "distance_to_the_next_valence_band_eV": 0.0}, "ground_state": {"method": "r²SCAN", "program": "dft", "energy_above_hull_meV_per_atom": 0, "magnetic_order": "none"}, "run_times": {"this_property": ["r²SCAN single point with band energies, 7 runs (44 atoms, 16 k-points): from 15 s (bands at 1 k-point) to 2.5 min (bands at 320 k-points) on 16 vCPUs, summing to 8.8 min.", "BoltzTraP2, band interpolation and Boltzmann transport (44 atoms, 14 bands, 439 irreducible k-points): 23 s on 4 vCPUs (AMD EPYC).", "Together these used 2.4 vCPU-hours."]}}